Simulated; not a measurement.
{"title": "A matched pair for the selective deposition of Ru: Ru(acac)₃, with no inhibitor, on Ru(0001) and on Al₂O₃", "precursor": "Ru(acac)₃ [tris(acetylacetonato)ruthenium]", "co-reactant": "H₂ [hydrogen]", "series": ["Selective deposition: each precursor, with no inhibitor, on two surfaces. The first is bare Ru(0001), and the second is amorphous Al₂O₃ with 7.2 OH per nm²", "Selective deposition: Ru(acac)₃ [tris(acetylacetonato)ruthenium], with no inhibitor, on two surfaces. The first is bare Ru(0001), and the second is each member in turn"], "method": "Plane-wave PAW DFT, on periodic slabs. Learned potentials quenched any glass and proposed the poses and paths, and r²SCAN+rVV10 refined the lowest, so it gives the structures, bond lengths and charges. The other functionals' energies are single points on those structures, with hybrids only where the slab has a gap. A lower pose or path may exist, and only a few sorts of first reaction were searched.", "known_errors": "Such calculations failed our test of whether they predict a measured selectivity. A kinetic rule, which we fixed beforehand, turned their energies into a call of growth on one surface, on the other, or with no selectivity. It was right for 22 of 50 published cases (44%), where always saying “no selectivity” is right for 25. Of the 25 selective cases it got 6 and had 3 backwards, and it called 9 of the other 25 selective. Where all the functionals agreed it was right for 19 of 38. On 24 further cases it got 11, as does that same guess. This tests the slabs, the energies and that rule together, and says nothing of any one energy's accuracy. The simpler comparisons of rates that are given here weren't tested themselves, and neither they nor the methods' agreement should be read as a forecast of whether or where a film grows. Each surface is one small, ideal patch, which is taken to stay as it is. A rate is that of the most reactive site that was found, however scarce, so a face with few such sites can seem as reactive as one with many. Steps, grain boundaries, dirt, later reactions, the precursor's decomposition in the gas and the growth of nuclei are left out, so a ratio of first steps' rates isn't a film's selectivity. This method's transition states missed our check against measurements: r²SCAN+rVV10 put 18 of 19, mostly of small molecules on silicon and metals, lower against the gas than experiments do, and was off by 0.38 eV on average (76% of their mean size, or 3.7 decades in a rate at 250 °C), and rev-vdW-DF2 by 0.30 eV (59%). A second check judged r²SCAN+rVV10's mean errors by pass marks that we fixed beforehand. Its measurements are mostly of small molecules, and its desorptions mostly of weakly bound ones, near 200 K. The 55 free-energy barriers to desorption from metals were 22% off, mostly too high, which passes, but is no better than guessing one value for all (rev-vdW-DF2 was 30% off, mostly too low, and misses). Without Au and Ag r²SCAN+rVV10's error is 32%, which would miss. The 31 on bare oxides and graphite were 18% off, which passes (rev-vdW-DF2 was 29% off, and misses). The 20 prefactors of desorption were 1.5 decades off, mostly too high, which only just passes, but is no better than guessing one value for all. The 16 free-energy barriers to a first reaction on metals were 26% off, mostly too low, which misses (rev-vdW-DF2 was 26% off, mostly too low, and misses). The 14 free-energy barriers to a layer's decomposition on metals were 51% off, mostly too high, which misses, and is no better than guessing one value for all (rev-vdW-DF2 was 50% off, and misses). The worst was four times too high, in a perfect layer that left its fragments no free site, and 3 more layers gave no value. The 10 chances that a precursor reacts at a collision were 4.2 decades off, too high in 8, which misses, and is no better than guessing one value for all (rev-vdW-DF2 was 4.0 decades off, too high in 8, and misses). About half of those references are our estimates from the dose that saturates a face, whereas the calculation is for its best site. The 12 chances that H₂ or CH₄ reacts at a collision with a metal were 1.6 decades off, too high in 12, which passes (rev-vdW-DF2 was 1.0 decades off, too high in 10, and passes). The 43 full layers' densities were 27% off, which misses. On metals the outcome was right for 42 of 43 molecules that react on heating, and 18 of 27 that leave whole, which misses. Another 5 of its slowest cases hadn't ended. No rate was checked for a precursor of Mo, Ru or Hf, on a native oxide, or for any precursor on a layer. The Al₂O₃ slab isn't in its lowest form. The values here count from the slab as it was prepared, unless they say otherwise.", "definitions": "Energies are electronic ones, in eV, with no zero-point term. A binding energy, a top and a reaction energy count from the surface and the molecule apart, and are negative where they lie lower. A reaction's top is its highest saddle, or what stands in for one, and its products may lie higher still. Its barrier is that top above the whole molecule's bound state, as it's given. No barrier was searched between that state and the gas or a path's start, so the desorption barrier is taken as the binding's size. A reaction's values are those of the site where its path was followed, and its product may lie lower at another. A table of the fastest reaction's rates takes each method's own fastest at each temperature. A star marks what is bound to the surface, and ·H a molecule or ligand that has taken up a hydrogen.", "rates": {"about": "Rates are by transition-state theory, from each named method's energies on r²SCAN+rVV10's structures, with a value for each temperature. The spread is the range of the methods' logarithms. rev-vdW-DF2 and optB88-vdW are close kin, so their agreement shows little. Gases are ideal, with their translation, rigid rotation, symmetry number and spin. Calculated vibrations are r²SCAN+rVV10's harmonic ones, of the whole molecule and of the surface's light atoms that it engages. A small imaginary one counts as real, and any under 50 cm⁻¹ is raised to that. Estimated vibrations come from a rule of ours, which turns a gas's rigid motions into soft vibrations and is fitted to calculated ones, so their prefactors are only typical ones. On 919 calculated states, most of them outside that fit, it misses the free energy's thermal part by 12% on average (about 13-fold in a rate at 280 °C), and by far more with bulky ligands, so it's shifted to match a like calculated state where there is one. Every site is taken to cover 0.2 nm², to match the calculated one, to ignore its neighbours and to trap each molecule that strikes it while it's empty. Desorption follows from that by detailed balance. “At once” marks a constant over kT/h, about 10¹³ s⁻¹, where this theory fails and no spread is given. A reaction's rate is how fast an unreacted site is converted for good, if that were its only reaction. A product can fall back until its by-product leaves, or until a further step uses it up, which is assumed to take a second. Only the time that a site spends unreacted is counted, so a rate can exceed that step's. An H atom that splits off an arriving molecule on a metal is assumed not to return. The rate includes the wait for a molecule, so it can't exceed the collisions, and methods that all reach that limit may still differ on the barrier. Tunnelling, other conformers and a weakly bound molecule's free gliding are left out, so the spread isn't the whole error. These are single steps on an ideal face, and not rates of growth.", "celsius": [150, 250, 350], "pressures_Pa": {"precursor": 10, "co-reactant": 100}}, "surfaces": {"Ru(0001)": {"is": "bare Ru(0001)", "work_function_eV": {"r²SCAN+rVV10": 5.14}}, "Al₂O₃": {"is": "amorphous Al₂O₃ with 7.2 OH per nm²", "note": "This is one patch of 1.1 nm² of one glass, whose sites differ from each other and from other patches'.", "slab's_band_edges_from_the_vacuum_eV": {"r²SCAN+rVV10": {"highest_filled": -6.72, "lowest_empty": -2.13}, "HSE06-D3(BJ)": {"highest_filled": -7.6, "lowest_empty": -1.92}}}}, "precursor_on_the_clean_surfaces": {"Ru(0001)": {"cell": "1.57 nm², 100 atoms before the gas, 3×3 k-points and 540 eV", "doubts": ["Some of these results are doubtful; see the notes after them."], "whole_molecule": {"held_by": "3 bonds between its Ru and the face's Ru, 5 bonds between its O and the face's Ru and 4 bonds between its C and the face's Ru", "shortest_distances_Å": {"its Ru to the face's Ru": 2.56, "its O to the face's Ru": 2.08, "its C to the face's Ru": 2.2}, "its_most_stretched_bond": "Ru–O, by 118%", "bader_charge_of_the_bound_molecule_e": -1.38, "binding_energy_eV": {"r²SCAN+rVV10": -4.89, "rev-vdW-DF2": -4.02, "optB88-vdW": -3.92, "spread": "0.97 eV (20%)"}, "vibrations": "calculated", "desorption": {"log10_prefactor_per_second_at_250_C": 22.9, "log10_rate_constant_per_second": {"r²SCAN+rVV10": [-36.3, -24.9, -17.3], "rev-vdW-DF2": [-26.0, -16.6, -10.3], "optB88-vdW": [-24.7, -15.5, -9.4], "spread": [11.6, 9.4, 7.9]}}}, "fastest_reaction_by_r²SCAN+rVV10_at_250_C": {"equation": "Ru(acac)₃ → C₁₅H₂₀O₆Ru* + H*, by C–H scission", "doubts": ["Some of these results are doubtful; see the notes after them."], "sort": "scission of one of its C–H bonds", "lengths_at_its_top_Å": {"C–H, parting": 1.4}, "bader_charge_of_the_gas's_atoms_at_its_end_e": -1.54, "vibrations": "calculated", "log10_prefactor_per_second_at_250_C": 12.4, "notes_on_the_results": {"doubts": ["By r²SCAN+rVV10 at 250 °C its H could return within a second, so its rate holds only if that H is carried off.", "Its reaction energy is that of a lower form of the product, to which no way was calculated."]}}, "other_reactions": [{"equation": "Ru(acac)₃ → Ru(acac)₂* + acac*", "doubts": ["Some of these results are doubtful; see the notes after them."], "notes_on_the_results": {"doubts": ["At 250 °C its product mostly falls back.", "Its saddle is that of one stage of the reaction, and wasn't joined to the reactants and the product, so a higher one may lie on the way.", "On its path the molecule comes near its periodic image, so the values include that contact."]}}], "notes_on_the_results": {"doubts": ["The bound molecule comes within 2.9 Å of its periodic image, so its energy includes that contact.", "The bound molecule has a bond far longer than in the gas (Ru–O, by 118%), so it's only loosely called whole. Its binding, and the barriers that count from it, are those of a molecule that has already opened or partly come apart."]}}}, "co_reactant_on_the_clean_surface": {"Ru(0001)": {"cell": "1.01 nm², 64 atoms before the gas, 3×3 k-points and 510 eV", "doubts": ["Some of these results are doubtful; see the notes after them."], "whole_molecule": {"held_by": "2 bonds between its H and the face's Ru", "shortest_distances_Å": {"its H to the face's Ru": 1.7}, "its_most_stretched_bond": "H–H, by 28%", "bader_charge_of_the_bound_molecule_e": -0.07, "binding_energy_eV": {"r²SCAN+rVV10": -0.68, "rev-vdW-DF2": -0.51, "optB88-vdW": -0.43, "spread": "0.25 eV (37%)"}, "vibrations": "calculated", "desorption": {"log10_prefactor_per_second_at_250_C": 14.7, "log10_rate_constant_per_second": {"r²SCAN+rVV10": [7.1, 8.5, 9.5], "rev-vdW-DF2": [9.1, 10.2, 10.9], "optB88-vdW": [10.1, 11.0, 11.6], "spread": [3.0, 2.5, 2.1]}}}, "fastest_reaction_by_r²SCAN+rVV10_at_250_C": {"equation": "H₂ → H* + H*", "doubts": ["Some of these results are doubtful; see the notes after them."], "sort": "scission of its H–H bond", "lengths_at_its_top_Å": {"H–H, parting": 1.17}, "bader_charge_of_the_gas's_atoms_at_its_end_e": -0.56, "barrier_eV": {"r²SCAN+rVV10": 0.02, "rev-vdW-DF2": 0.03, "optB88-vdW": 0.04, "spread": "0.02 eV"}, "top_eV": {"r²SCAN+rVV10": -0.66, "rev-vdW-DF2": -0.48, "optB88-vdW": -0.38, "spread": "0.28 eV (42%)"}, "reaction_energy_eV": {"r²SCAN+rVV10": -1.38, "rev-vdW-DF2": -1.17, "optB88-vdW": -1.04, "spread": "0.34 eV (25%)"}, "vibrations": "calculated", "notes_on_the_results": {"doubts": ["By r²SCAN+rVV10 at 250 °C its H could return within a second, so its rate holds only if that H is carried off."]}}, "log10_rate_of_the_fastest_reaction_per_site_per_second": {"r²SCAN+rVV10": [6.3, 6.2, 6.2], "rev-vdW-DF2": [6.3, 6.2, 6.2], "optB88-vdW": [6.3, 6.2, 6.2], "spread": [0.0, 0.0, 0.0]}, "notes_on_the_results": {"doubts": ["The bound molecule has a bond far longer than in the gas (H–H, by 28%), so it's only loosely called whole."]}}}}